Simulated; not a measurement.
{"formula": "Sr2CuO2Br2", "space_group": "I4/mmm", "property": "the electronic permittivity and Born charges in a chosen functional, on the same structure", "method": {"name": "the electrons' response, starting from the crystal as relaxed in r²SCAN+U+rVV10 (U = 3 eV on Cu)", "program": "our DFT code", "settings": {"functional": "pbesol"}, "in_general": "Perturbation theory in the chosen functional, with no U, gives the electrons' response to a uniform field, with local fields and exchange and correlation. The structure and magnetic order stay the ground state's, so a difference between functionals is the electrons' alone. Against about 20 crystals' measurements, the mean permittivity in PBEsol was typically 10% high, in r²SCAN 4% high and in HSE06 2% off, more at narrow gaps. Our DFT code, or in a repeat VASP, gives the permittivity and the Born charges, and our own scripts impose the crystal's symmetry and the charges' sum rule, and take square roots for the indices."}, "structure": {"cell": {"a": 3.983, "c": 17.116}, "sites": [["Sr", "4e", 0, 0, 0.403], ["Cu", "2a", 0, 0, 0], ["O", "4c", 0, 0.5, 0], ["Br", "4e", 0, 0, 0.1778]], "relaxed_in": "r²SCAN+U+rVV10 (U = 3 eV on Cu)", "starting_structure": "a calculated one from the Materials Project"}, "values": {"electronic_permittivity_in_PBEsol": null, "refractive_index_in_PBEsol": null, "birefringence_in_PBEsol": null}, "notes_on_the_results": {"notes": ["Electronic permittivity: no result. In PBEsol this magnet came out with no gap, or almost none. Its states weren't searched in that functional, so that needn't be the lowest."]}, "run_times": {"this_calculation": ["Our DFT code, PBEsol single point, 2 runs (14 atoms, 75 k-points, spin-polarised): 17 to 36 s each on 4 vCPUs.", "Our DFT code, PBEsol single point, 2 runs (14 atoms, 75 k-points, spin-polarised): 36 to 64 s each on 16 vCPUs.", "Together these used 30 vCPU-minutes."]}}